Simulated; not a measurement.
{"formula": "CsTbCdTe3", "space_group": "Cmcm", "property": "refractive index and optical absorption", "method": {"name": "r²SCAN+rVV10 by independent particles, moved to HSE06's gap, without excitons, local fields, phonons or spin–orbit coupling", "program": "our DFT code"}, "notes": ["If p, d or f levels of Te form a band edge, spin–orbit coupling mixes them, which can brighten a weak or forbidden transition, though not one that parity forbids, and can shrink the spread between polarisations. The 4f electrons of Tb are held in the core, so every transition from or to them is missing, and the real crystal can absorb light below these onsets.", "The onsets share the error of HSE06's gap. In our tests on six semiconductors with 4f electrons in the core, HSE06's gap was narrower than the measured one, mostly an edge of absorption, by 0.35 eV on average and by up to 0.6.", "The remaining notes are on the crystal's structure and ground state.", "Tb is calculated as trivalent, with its 4f electrons held in the core, so their moment and levels are left out. Its PAW file is pslibrary's, regenerated with an added f projector that was set by agreement with VASP.", "The gap in r²SCAN+rVV10 is typically 20 to 30% too narrow, by our tests.", "With spin–orbit coupling a gap in r²SCAN+rVV10 is usually too narrow, so it needn't be nearer the real one than the gap without.", "The ground state's values with spin–orbit coupling are our DFT code's without it, plus the changes that VASP finds in r²SCAN, since our DFT code can't add it with our PAW files that hold 4f electrons in the core."], "caution": "Some of these results are doubtful; see the notes after them.", "structure": {"cell": {"a": 4.502, "b": 16.719, "c": 11.79}, "sites": [["Cs", "4c", 0, 0.2516, 0.25], ["Tb", "4a", 0, 0, 0], ["Cd", "4c", 0, 0.541, 0.25], ["Te", "4c", 0, 0.9357, 0.25], ["Te", "8f", 0, 0.3748, 0.5459]], "relaxed_in": "r²SCAN+rVV10", "starting_structure": "a measured one from the Crystallography Open Database"}, "values": {"refractive_index_at_long_wavelengths": 2.54, "electronic_permittivity": 6.45, "refractive_index_at_589_nm": 2.82, "refractive_index_at_589_nm_by_polarisation": {"along a": 2.92, "along b": 2.65, "along c": 2.89}, "birefringence_at_long_wavelengths": 0.165, "birefringence_at_589_nm": 0.274, "abbe_number": null, "onset_of_direct_absorption_at_1_per_μm_eV": 2.33, "onset_above_band_gap_eV": 0.15, "onset_of_direct_absorption_at_10_per_μm_eV": 2.91, "direct_absorption_at_589_nm_per_μm": 0, "efficiency_of_an_ideal_solar_cell_0.5_μm_thick_by_direct_absorption_percent": 14.3}, "ground_state": {"method": "r²SCAN+rVV10", "program": "our DFT code", "energy_above_hull_meV_per_atom": 0, "magnetic_order_without_4f_moments": "none"}, "notes_on_the_results": {"notes": ["Every transition is moved up by 0.38 eV, which makes the least direct gap 2.25 eV, as in HSE06. The band gap in HSE06 is 2.18 eV, and without phonons nothing is absorbed between the two.", "The transition across r²SCAN+rVV10's least direct gap, at Γ, is weak: its Kane energy 2|p|²/m is 0.05 eV, as a mean over polarisations (0.16 along a, 0.00 along b and 0.00 along c). The first transition at that point whose mean Kane energy is 1 eV or more lies 0.29 eV higher.", "Some polarisation reaches 1 per μm at 2.30 eV, and at 2.90 eV all of them do, a spread of 0.60 eV. By axis, it is first reached at 2.30 eV along a, 2.54 eV along b and 2.90 eV along c.", "Up to 9 eV, the mean ε₂, smoothed, has peaks of 10 at 3.8 eV, 9.2 at 4.5 eV and 8.7 at 6.2 eV.", "The mean index rises by 0.3096 from 656 to 486 nm, for an Abbe number of 5.9, which doesn't count, since the crystal absorbs at or near those wavelengths.", "Sunlight (AM1.5G) offers 11.0 mA/cm² above the band gap of 2.18 eV, of which a film 500 nm thick on a mirror, with no reflection at its front, absorbs 8.3 by direct transitions. With only the radiative loss of a perfect absorber with that gap, a film's efficiency would be 14.3%.", "Spin–orbit coupling, which is left out, narrows the least direct gap by an estimated 0.25 eV, and may move the onsets by as much. The absorption at 589 nm could then be much stronger.", "The remaining notes are on the crystal's structure and ground state.", "The ground state's band edges weren't searched for again with spin–orbit coupling, so its gap with that may be too wide."], "on_the_method": {"known_error": "We have no test with 4f electrons held in the core, and in our tests on 54 other crystals with direct gaps over 1.2 eV, it missed the refractive index measured below the gap by 3% on average."}}, "run_times": {"this_property": ["Our DFT code, HSE06 single point with band energies (12 atoms, 24 k-points, bands at 3 k-points): 7.8 min on 16 vCPUs (AMD EPYC).", "Our DFT code, r²SCAN+rVV10 single point with independent-particle optics, 2 runs (12 atoms, 48 k-points): 44 s (1 k-point for the optics, 36 empty bands) and 9.3 min (85 empty bands) on 4 vCPUs (AMD EPYC).", "Together these used 2.7 vCPU-hours."]}}